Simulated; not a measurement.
{"formula": "BaRh6Ga12", "space_group": "R-3m", "property": "relaxed structure and formation energy", "method": {"name": "r²SCAN", "program": "dft", "known_error": "On alloys and other crystals with few anions or none in our tests, it missed measured formation enthalpies by 0.05 eV per atom and volumes by 1.5% on average. Its competing phases and elements may have used any of our builds. Put on one zero, their energies agreed within 0.13 meV per atom in nine of ten, but about one magnetic run in fifty ended in another state."}, "notes": ["A learned potential took the relaxation's first steps, and DFT finished it. No distortion of lower symmetry was looked for, except any that an order of spins or orbitals brings, so the crystal may be unstable against one.", "The hull is built from a list of measured and predicted phases of these elements, in the same method. Most of those were relaxed by a learned potential and then loosely by DFT, which in a few left the potential's cell as it was.", "In our tests the cohesive energies of 22 transition metals missed by 0.4 eV per atom on average, and a compound carries its elements' errors in proportion.", "The states at the Fermi level are averaged over about 0.1 eV.", "A label such as Ga1 counts that element's sites, in the structure's order.", "The formation energy is relative to bcc Ba, fcc Rh and α-Ga.", "Our list of phases has no other structure of this formula, so none was compared."], "values": {"formation_energy_eV_per_atom": -0.61, "energy_above_hull_meV_per_atom": 20, "cohesive_energy_eV_per_atom": 4.23, "band_gap_eV": 0.0, "states_at_fermi_level_per_eV_per_atom": 0.26, "unenhanced_sommerfeld_coefficient_mJ_per_K2_per_mol_of_atoms": 0.61, "density_g_per_cm3": 8.17, "volume_Å3_per_atom": 17.03, "magnetic_order": "none", "dimensions_of_bonding": 3, "is_polar": false, "nearest_neighbours_Å": {"Rh–Ga": 2.48, "Ba–Ga": 3.35}, "neighbours": {"Ba": "18 Ga (6 at 3.35 and 12 at 3.83 Å) and 6 Rh at 3.92 Å", "Rh": "8 Ga (7 at 2.48 to 2.55 and 1 at 2.91 Å), 2 Rh at 3.13 Å and 1 Ba at 3.92 Å", "Ga1": "4 Rh at 2.55 Å, 7 Ga at 2.67 to 3.28 Å and 2 Ba at 3.83 Å", "Ga2": "4 Rh (1 at 2.48, 2 at 2.52 and 1 at 2.91 Å), 3 Ga (2 at 2.72 and 1 at 2.84 Å) and 1 Ba at 3.35 Å [4 more Ga at 3.24 to 3.28 Å]"}, "lowest_mixture_of_other_formulas": [{"formula": "Rh3Ga5", "space_group": "P-1", "share_of_atoms": 0.421, "formation_energy_eV_per_atom": -0.633, "structure_is_from": "the Materials Project"}, {"formula": "RhGa", "space_group": "Pm-3m", "share_of_atoms": 0.316, "formation_energy_eV_per_atom": -0.727, "structure_is_from": "the Materials Project"}, {"formula": "BaGa4", "space_group": "I4/mmm", "share_of_atoms": 0.263, "formation_energy_eV_per_atom": -0.509, "structure_is_from": "the Materials Project"}], "energy_above_that_mixture_meV_per_atom": 20}, "structure": {"cell": {"a": 11.382, "c": 8.653}, "sites": [["Ba", "3a", 0, 0, 0], ["Rh", "18h", 0.1374, 0.8626, 0.5907], ["Ga", "18g", 0.3829, 0, 0.5], ["Ga", "18h", 0.0948, 0.9052, 0.3211]], "relaxed_in": "r²SCAN", "before_relaxation": {"source": "a calculated one from the Alexandria database", "space_group": "R-3m", "cell": {"a": 11.496, "c": 8.742}, "sites": [["Ba", "3a", 0, 0, 0], ["Rh", "18h", 0.1379, 0.8621, 0.5901], ["Ga", "18g", 0.3829, 0, 0.5], ["Ga", "18h", 0.0943, 0.9057, 0.3204]]}}, "notes_on_the_results": {"notes": ["The relaxed crystal is itself among the listed phases, one from Alexandria.", "No lower state came from starting with parallel spins."]}, "run_times": {"relaxation_and_ground_state": ["The learned potential PET-MAD, first guess at the structure, which DFT may not use (19 atoms): 16 s on 4 vCPUs (AMD EPYC).", "r²SCAN single point, 2 runs (19 atoms): 15 s (28 k-points, spin-polarised) and 15 s (100 k-points, light settings) on 4 vCPUs (AMD EPYC).", "r²SCAN single point, 3 runs (19 atoms): from 9 s to 9 s (both of those: 100 k-points, spin-polarised, light settings) on 16 vCPUs (AMD EPYC), summing to 27 s.", "r²SCAN relaxation (19 atoms, 175 k-points, 6 steps): 15 s on 16 vCPUs (AMD EPYC).", "r²SCAN single point with band energies (19 atoms, 175 k-points, bands at 103 k-points): 18 s on 16 vCPUs (AMD EPYC).", "Together these used 19 vCPU-minutes."]}}